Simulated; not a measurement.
{"formula": "Ir2Ge3", "space_group": "R-3c", "property": "orbital make-up of the electronic states", "method": {"name": "r²SCAN, with Löwdin's projections of the states", "program": "our DFT code", "known_error": "In our tests on 61 crystals, our DFT code and VASP agreed within 0.05 eV on a centre and 1 point on a share nine times in ten, but another choice of orbitals often changes a share by 10 to 60% of itself, and typically moves a centre by 0.1 eV, or by 0.3 for an early metal's d and 0.7 for a metal's p."}, "notes": ["Our DFT code projects the states on free atoms' orbitals, made orthogonal by Löwdin's method, and our own script averages over energy, so counts and shares are approximate.", "A shell's centre is the mean energy of the middle 80% of its filled states, over all its element's atoms, and its marks are the means around their 10% and 90% points. Its count includes its share of the bonds, so a formally empty shell has one too.", "Energies are from the Fermi level, and states are counted down to −12 eV, or −17 for Ge 4s and Ge 4p. A shell may have gaps between its marks, so its centre is a mean and needn't be a level. Weight in a distant band can pull a mark far out, and the centre too.", "Densities of states are of both spins, and are converged to about 5%, except beside narrow peaks and in dips. Those at the Fermi level are averaged over about 0.1 eV, so beside a steep edge they take in its tail.", "The rest of the states lies in shells that aren't named, such as most elements' outer s, or in no orbital, as between the atoms. Most metals' empty p shells aren't projected on, so their neighbours' counts and shares take in part of that weight.", "These states are calculated without spin–orbit coupling, which would split Ir 5d."], "values": {"filled_shells": {"Ir 5d": {"electrons_per_atom": 8.0, "centre_eV": -3.57, "lower_mark_eV": -6.3, "upper_mark_eV": -1.8}, "Ge 4s": {"electrons_per_atom": 1.5, "centre_eV": -9.02, "lower_mark_eV": -11.1, "upper_mark_eV": -3.8}, "Ge 4p": {"electrons_per_atom": 2.5, "centre_eV": -3.9, "lower_mark_eV": -7.5, "upper_mark_eV": -1.1}}, "states_at_the_fermi_level_per_eV_per_atom": 0.61, "mean_states_per_eV_per_atom_in_ranges_from_the_fermi_level": {"−1.5 to 0 eV": 0.3, "−0.3 to 0 eV": 0.41, "0 to 0.3 eV": 0.53, "0 to 1.5 eV": 0.43}, "shares_at_the_fermi_level_percent": {"Ge 4p": 46, "Ir 5d": 42, "Ge 4s": 8, "the rest": 5}, "states_at_the_fermi_level_per_eV_per_atom_of_its_element": {"Ir 5d": 0.64, "Ge 4s": 0.079, "Ge 4p": 0.47}}, "structure": {"cell": {"a": 6.153, "c": 16.484}, "sites": [["Ir", "12c", 0, 0, 0.1656], ["Ge", "18e", 0.3486, 0, 0.25]], "relaxed_in": "r²SCAN", "starting_structure": "a calculated one from the Alexandria database"}, "ground_state": {"method": "r²SCAN", "program": "our DFT code", "energy_above_hull_meV_per_atom": 79, "magnetic_order": "none"}, "notes_on_the_results": {"notes": ["Within 1.5 eV of the Fermi level the density of states, per eV and atom and averaged over about 0.1 eV, is highest (0.63) at +0.05 eV. It stays above half of that from −0.28 to +0.78 eV. Within 1.5 eV of the Fermi level it is lowest (0.22) at +0.90 eV."]}, "run_times": {"this_property": ["Our DFT code, r²SCAN single point with density of states (10 atoms, 7×7×7 k-mesh, 13×13×13 k-mesh for the density of states): 20 s on 16 vCPUs (AMD EPYC)."]}}